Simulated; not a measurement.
{"film": "amorphous Ga–Zn oxide (Ga:Zn = 5:1)", "defect": "one added H", "method": "Plane-wave PAW DFT in VASP 6.6.1, with the potentials In_d, Ga_d_GW, Zn, O and H, at 450 eV, in a periodic amorphous cell of about 72 metal atoms, made self-consistent at the one k-point (¼, ¼, ¼). Each run begins with a rough one in PBEsol, which in a charged cell gives a BRMIX warning, as it starts from neutral atoms. Every run is a single point at a structure that r²SCAN relaxed in our DFT code, in a cell that a learned potential had quenched. A defect's structure is a minimum from a search about one site. It needn't be the lowest there, nor its charge the stable one. The cell has one defect for about 100 O, and a uniform background cancels any charge. Its O are matched to the perfect film's by the least movement, which also names any vacant site, and a distance from the defect is from the nearest of that site and its H. r²SCAN and LAK are meta-GGAs, and HSE06 is a screened hybrid. A quadrupole coupling, as NMR sees it, is C_Q = eQV_zz/h, where V_zz is the largest principal value in size of the electric field gradient at the nucleus, with the atoms at rest and no spin. η is that tensor's asymmetry, from 0 to 1, and near 1 the sign of C_Q means little. Q is 2.85783 for ²H, −25.58 for ¹⁷O, 772 for ¹¹⁵In, 107 for ⁷¹Ga and 122 for ⁶⁷Zn, in mb (Pyykkö, Mol. Phys. 116, 1328, 2018), the last good to 8%. The cores are frozen, so their polarisation is left out. The atoms described are any H, any hydroxyl's O, the nearest metal to any H on metal and, where electrons are trapped, the nearby metal or pair of metals whose spheres gain most s electrons in r²SCAN. Beside an H, those must also match the metals that hold the electrons in our DFT code. If that leaves no O or no metal, the most changed one is added, which is that within 4 Å whose 1s level the defect moves most, up or down. In, Ga and Zn count as bonded to O within 2.65, 2.35 and 2.5 Å, and to H within 2.45, 2.2 and 2.25, and H to O within 1.3.", "film's_making": "The film is modelled by 8 cubic, periodic and stoichiometric cells of 174 atoms, with no surface and no hydrogen of their own. A learned potential cooled each from a melt, at 10 K/ps from 1,900 to 700 K, at no pressure. r²SCAN relaxed the cells to zero pressure, though a cube keeps a shear stress of about 1 GPa, and aged them: it put a vacancy (neutral, and +2) or a proton at each O, or a hydride beside each metal atom, relaxed, undid that and relaxed again, and kept any form that was over 0.04 eV lower with no O–O or metal–metal bond. A wider search can still find lower ones. A sputtered or ALD film isn't made so, and its structure may differ.", "known_errors": "Against PySCF's r²SCAN with all electrons in 11 small molecules, the gradients at In, Ga and Zn were on average 10 to 12% too small with the usual potentials, and 2 to 4% with semicore ones, which free the next s and p shells. With either they were about 4% too small at O, and 3% too large at H. In four cells of amorphous InGaZnO₄, semicore potentials raised In's by 10%, Ga's by 9% and Zn's by 4%. No value here is corrected for that. In five defects' cells with the usual potentials, a cutoff of 600 eV or four k-points moved an element's in r²SCAN by under 1% on average. No larger cell was tried, and no second code has repeated a film.", "lab_check": "Against seven measured couplings of Zn, Ga and O in crystalline oxides and hydroxides, r²SCAN's median miss was 20%, which misses our bar of 15%, LAK's 20% and HSE06's 18%. r²SCAN's were 20 to 26% too small at three Ga, 43% at the one Zn, and up to 17% too large at three O. With semicore potentials, which we tried afterwards, its median miss was 18%. We found none at In or H, or in a film.", "series": "Quadrupole couplings: added H atoms in amorphous Ga–Zn oxide (Ga:Zn = 5:1)", "cell": {"name": "cell 3, site 147", "atoms_with_no_defect": "Ga60 Zn12 O102", "side_Å": 12.83, "film's_density_g/cm³": 5.2}, "charge": "−1", "hydrogen_is": "a hydroxyl", "atoms_within_4_Å_of_the_defect_or_described_below,_by_their_numbers_in_this_cell,_xyz_in_Å": "H 174: 0.00 0.00 0.00; O 86: 0.15 -0.18 0.98; O 72: -0.27 0.43 -1.47; Ga 27: 0.27 1.61 1.75; Ga 17: -0.66 -1.16 -2.08; Ga 41: -1.17 1.95 -1.20; Ga 54: -0.27 -1.86 1.80; O 139: -0.62 2.66 0.39; O 108: 1.11 -1.86 -1.92; Ga 39: 2.20 -1.87 -0.28; O 149: 2.03 1.87 1.10; O 146: -2.68 -0.33 1.56; O 147: 0.92 -2.93 0.64; O 103: 3.14 -0.29 -1.06; O 101: 1.45 2.53 -1.69; O 115: 2.85 -1.14 1.42; O 76: -2.96 1.43 -1.11; O 173: -1.64 -2.63 -1.67; O 111: -1.65 -2.95 1.06; Ga 58: 2.75 1.26 -1.95; O 156: -0.48 -1.04 3.45; Ga 25: 3.33 0.66 1.48; Ga 50: -3.59 0.94 0.59; Zn 65: 1.78 3.48 0.04; Ga 5: -0.86 2.89 3.55", "about_this_form": ["A wider search in r²SCAN has since found a lower form at this site and charge.", "Its H is bonded as at charge +1, and metals nearby trap the two further electrons. Except in Ga-rich films with no In, such forms nearly always lie over their site's form at +1 in HSE06, even with the Fermi level at the conduction edge.", "The film doesn't go back once this defect is undone, so its changes include a lasting rearrangement."], "nuclei": [{"nucleus": "²H of atom 174", "is": "a hydroxyl's H", "neighbours_(and_how_many_O_each_metal_has)": "nearest O at 1.007 and 1.55 Å; its O has Ga at 1.91 Å (5 O), Ga at 1.95 Å (3 O)", "C_Q_MHz": {"r²SCAN": 0.173, "LAK": 0.17, "HSE06": 0.172}, "η": {"r²SCAN": 0.19, "LAK": 0.2, "HSE06": 0.19}}, {"nucleus": "¹⁷O of atom 86", "is": "a hydroxyl's O", "neighbours_(and_how_many_O_each_metal_has)": "Ga at 1.91 Å (5 O), Ga at 1.95 Å (3 O); H at 1.007 Å", "from_the_defect_Å": 1.01, "in_the_perfect_film": "Ga at 1.83 Å (4 O), Ga at 1.84 Å (4 O)", "moved_from_there_Å": 0.65, "in_the_perfect_film_in_r²SCAN": {"C_Q_MHz": 4.34, "η": 0.73}, "C_Q_MHz": {"r²SCAN": 6.84, "LAK": 6.69, "HSE06": 6.95}, "η": {"r²SCAN": 0.26, "LAK": 0.35, "HSE06": 0.25}}, {"nucleus": "⁷¹Ga of atom 27", "is": "a metal with a share of the trapped electrons", "neighbours": "O at 1.89, 1.94 and 1.95 Å; nearest metal Ga at 2.49 Å", "from_the_defect_Å": 2.39, "in_the_perfect_film": "O at 1.84, 1.85, 1.86 and 1.88 Å; nearest metal Ga at 3.03 Å", "moved_from_there_Å": 0.65, "s_electrons_gained_in_r²SCAN": 0.12, "in_the_perfect_film_in_r²SCAN": {"C_Q_MHz": -8.3, "η": 0.87}, "C_Q_MHz": {"r²SCAN": -28.3, "LAK": -29.7, "HSE06": -29.5}, "η": {"r²SCAN": 0.26, "LAK": 0.26, "HSE06": 0.24}}, {"nucleus": "⁷¹Ga of atom 5", "is": "a metal with a share of the trapped electrons", "neighbours": "O at 1.88, 1.92 and 1.95 Å; nearest metal Ga at 2.49 Å", "from_the_defect_Å": 4.66, "in_the_perfect_film": "O at 1.82, 1.85, 1.86 and 1.91 Å; nearest metal Ga at 3.08 Å", "moved_from_there_Å": 0.72, "s_electrons_gained_in_r²SCAN": 0.07, "in_the_perfect_film_in_r²SCAN": {"C_Q_MHz": 17.6, "η": 0.26}, "C_Q_MHz": {"r²SCAN": 15.5, "LAK": -16.2, "HSE06": 16.0}, "η": {"r²SCAN": 0.92, "LAK": 0.99, "HSE06": 0.95}}], "other_atoms_within_4_Å": {"columns": "the atom (and its neighbours), its distance from the defect in Å, C_Q in MHz in the perfect film in r²SCAN, the same here in r²SCAN, LAK and HSE06, and η here in r²SCAN", "rows": ["O 72 (Ga2) 1.55 5.39 -4.71 -4.33 -4.96 0.48", "Ga 17 (4 O) 2.47 -32.8 -30.5 -30.6 -32.1 0.40", "Ga 41 (4 O) 2.57 -25.0 13.1 13.1 13.5 0.39", "Ga 54 (5 O, was 4 O) 2.60 23.0 24.5 24.6 25.4 0.79", "O 139 (Ga2Zn) 2.76 4.41 -3.63 -3.46 -3.77 0.74", "O 108 (Ga3) 2.90 5.59 5.52 5.19 5.69 0.49", "Ga 39 (5 O) 2.90 13.4 13.3 13.4 13.6 0.61", "O 149 (Ga2Zn) 2.97 5.65 5.53 5.16 5.73 0.66", "O 146 (Ga2Zn) 3.12 5.09 5.32 5.04 5.44 0.78", "O 147 (Ga3Zn) 3.13 3.20 2.21 2.14 2.29 0.50", "O 103 (Ga3) 3.33 4.52 5.05 4.81 5.18 0.70", "O 101 (Ga2Zn) 3.36 4.51 4.89 4.72 4.97 0.73", "O 115 (Ga3) 3.38 4.94 5.26 4.87 5.48 0.41", "O 76 (Ga3) 3.47 5.49 5.72 5.35 5.89 0.29", "O 173 (Ga2Zn2) 3.52 -3.37 2.57 2.51 2.61 0.89", "O 111 (Ga3Zn) 3.54 -2.42 2.57 -2.47 2.62 0.96", "Ga 58 (4 O) 3.60 20.1 18.3 18.4 19.3 0.73", "O 156 (Ga2Zn) 3.64 4.69 4.49 4.21 4.66 0.19", "Ga 25 (4 O) 3.70 24.0 21.7 22.1 22.5 0.20", "Ga 50 (4 O) 3.76 19.1 16.0 16.1 16.5 0.79", "Zn 65 (4 O) 3.91 23.9 21.1 21.4 21.5 0.89"]}, "run_times": ["r²SCAN ground state, with core levels and field gradients, in VASP, 2 runs (174 to 175 atoms): 424 to 633 s each on 16 vCPUs (AMD EPYC, Intel Xeon).", "LAK ground state, with core levels and field gradients, in VASP (175 atoms): 758 s on 16 vCPUs (AMD EPYC).", "HSE06 ground state, with core levels and field gradients, in VASP (175 atoms): 3,408 s on 16 vCPUs (Intel Xeon)."]}